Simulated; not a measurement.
{"formula": "PdHfF6", "space_group": "R-3", "property": "effective masses", "method": {"name": "r²SCAN without spin–orbit coupling or phonons, as the bare bands' conductivity masses, averaged over each edge's carriers at 300 K", "program": "The DFT code and BoltzTraP2 26.3.1", "known_error": "We have no test on magnets or on bands as narrow as its electrons' and holes', whose masses depend strongly on the functional, and whose real carriers often hop as small polarons."}, "notes": ["A carrier's mass is the harmonic mean over directions.", "The distance to the next band is the least at one k-point, among the states within 0.1 eV of the edge.", "The masses are averaged over magnetic domains.", "The moments are held in their order, which a real crystal may have lost at 300 K. Another order, even of nearly the same energy, can halve or double a heavy mass.", "Values are capped at 50 mₑ. A heavier mass is only rough, and the interpolation's noise can make it far too light.", "The remaining notes are on the crystal's structure and ground state.", "r²SCAN can choose the wrong magnetic order, or give one to a crystal that really has none."], "caution": "Some of these results are doubtful; see the notes after them.", "values": {"electron_mass_mₑ": "over 50", "electron_masses_by_direction_mₑ": {"in the ab plane": "over 50", "along c": "over 50"}, "electron_density_of_states_mass_mₑ": 29, "effective_density_of_conduction_states_at_300_K_per_cm3": 3.8e+21, "distance_to_the_next_conduction_band_of_its_spin_eV": 0.0, "hole_mass_mₑ": 15, "hole_masses_by_direction_mₑ": {"in the ab plane": 15, "along c": 15}, "hole_density_of_states_mass_mₑ": 15, "effective_density_of_valence_states_at_300_K_per_cm3": 1.4e+21, "distance_to_the_next_valence_band_of_its_spin_eV": 0.01}, "structure": {"cell": {"a": 5.351, "c": 14.697}, "sites": [["Pd", "3a", 0, 0, 0], ["Hf", "3b", 0, 0, 0.5], ["F", "18f", 0.0135, 0.3792, 0.2458]], "relaxed_in": "r²SCAN", "starting_structure": "a calculated one, made by putting other elements into a structure from the Materials Project or the Crystallography Open Database and relaxing it with the learned potential PET-OMat"}, "ground_state": {"method": "r²SCAN", "program": "dft", "energy_above_hull_meV_per_atom": 36, "magnetic_order": "antiferromagnetic"}, "notes_on_the_results": {"notes": ["Electrons: 59 mₑ in the ab plane and 71 along c, with a harmonic mean of 63. Their density-of-states mass, with all bands and valleys, is 28.6 mₑ. At the edge's own wavevector, the next band of its spin lies 0.03 eV higher. Among the states within 0.1 eV of the edge, that vertical distance falls to zero.", "The gap of these bands, 2.60 eV, is well under HSE06's, 4.43, so their edges may be other states than the real ones, or have other shapes.", "The magnetic cell is twice as large as the crystal's primitive cell. That folds the bands, so the next band can be the same one, brought from another wavevector.", "The remaining notes are on the crystal's structure and ground state.", "Without a U, the gap in r²SCAN of a compound with moments on an open d shell can be several times too narrow."]}, "run_times": {"this_property": ["r²SCAN single point with band energies, 4 runs (16 atoms, 200 k-points, spin-polarised): from 35 s (bands at 114 k-points) to 59 s (bands at 320 k-points) on 16 vCPUs (AMD EPYC), summing to 3.3 min.", "BoltzTraP2, band interpolation and Boltzmann transport (16 atoms, 14 bands, 379 irreducible k-points): 6 s on 4 vCPUs (AMD EPYC).", "Together these used 54 vCPU-minutes."]}}